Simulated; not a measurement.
{"formula": "C12H20ClN5", "space_group": "P-1", "property": "effective masses", "method": {"name": "r²SCAN+rVV10 without spin–orbit coupling or phonons, as the bare bands' conductivity masses, averaged over each edge's carriers at 300 K", "program": "The DFT code and BoltzTraP2 26.3.1"}, "notes": ["A carrier's mass is the harmonic mean over directions.", "The distance to the next band is the least at one k-point, among the states within 0.1 eV of the edge.", "A density-of-states mass gives the effective density of states at 300 K, and can lie under the conductivity mass where a band isn't parabolic.", "Values are capped at 50 mₑ. A heavier mass is only rough, and the interpolation's noise can make it far too light.", "Coordinates of k are in the reciprocal axes of the conventional cell.", "The remaining notes are on the crystal's structure and ground state.", "In a crystal of molecules, the gap in r²SCAN+rVV10 was typically 35 to 45% narrower than by G₀W₀ in our tests."], "caution": "Some of these results are doubtful; see the notes after them.", "structure": {"cell": {"a": 8.603, "b": 8.722, "c": 9.182, "alpha": 90.54, "beta": 110.04, "gamma": 94.83}, "sites": [["C", "2i", 0.0232, 0.138, 0.2204], ["C", "2i", 0.0651, 0.0231, 0.8281], ["C", "2i", 0.0602, 0.272, 0.4684], ["C", "2i", 0.0909, 0.3849, 0.6956], ["C", "2i", 0.219, 0.7802, 0.7276], ["C", "2i", 0.253, 0.0181, 0.8951], ["C", "2i", 0.3127, 0.9386, 0.778], ["C", "2i", 0.317, 0.3333, 0.6463], ["C", "2i", 0.3492, 0.8622, 0.3569], ["C", "2i", 0.378, 0.4148, 0.1723], ["C", "2i", 0.4123, 0.5871, 0.1592], ["C", "2i", 0.4312, 0.7147, 0.4094], ["H", "2i", -0.0002, 0.2104, 0.119], ["H", "2i", 0.0188, 0.0765, 0.9114], ["H", "2i", 0.0323, 0.0931, 0.7256], ["H", "2i", 0.1568, 0.1355, 0.2748], ["H", "2i", 0.248, 0.7052, 0.8271], ["H", "2i", 0.2523, 0.7249, 0.6373], ["H", "2i", 0.2852, 0.9537, 1.0021], ["H", "2i", 0.2587, 0.8473, 0.2394], ["H", "2i", 0.2926, 0.009, 0.6761], ["H", "2i", 0.3152, 0.1344, 0.9261], ["H", "2i", 0.2822, 0.8934, 0.4328], ["H", "2i", 0.296, 0.3642, 0.0604], ["H", "2i", 0.296, 0.6414, 0.1215], ["H", "2i", 0.3184, 0.3912, 0.2584], ["H", "2i", 0.3369, 0.6226, 0.4107], ["H", "2i", 0.4458, 0.9255, 0.8272], ["H", "2i", 0.4416, 0.957, 0.3599], ["H", "2i", 0.473, 0.6094, 0.0741], ["H", "2i", 0.4941, 0.3603, 0.2061], ["H", "2i", 0.4777, 0.2686, 0.4741], ["N", "2i", 0.0155, 0.6689, 0.4381], ["N", "2i", 0.04, 0.7905, 0.67], ["N", "2i", 0.2248, 0.2698, 0.5066], ["N", "2i", 0.2534, 0.3939, 0.7491], ["N", "2i", 0.4835, 0.3373, 0.6925], ["Cl", "2i", 0.0007, 0.4527, 0.8261]], "relaxed_in": "r²SCAN+rVV10", "starting_structure": "a measured one from the Crystallography Open Database"}, "values": {"electron_mass_mₑ": 26, "electron_masses_by_direction_mₑ": {"at 18° from b": 16, "at 13° from c": 25, "at 20° from the normal to the bc plane": "over 50"}, "electron_density_of_states_mass_mₑ": 13, "effective_density_of_conduction_states_at_300_K_per_cm3": 1.2e+21, "conduction_bottom_at": "near k = (−0.33, 0.11, 0.42)", "distance_to_the_next_conduction_band_eV": 0.09, "hole_mass_mₑ": 13, "hole_masses_by_direction_mₑ": {"at 9° from [101]": 7.6, "at 5° from b": 17, "at 14° from [10−1]": 25}, "hole_density_of_states_mass_mₑ": 11, "effective_density_of_valence_states_at_300_K_per_cm3": 8.8e+20, "valence_top_at": "near k = (−0.33, 0.11, 0.42)", "distance_to_the_next_valence_band_eV": 0.0}, "ground_state": {"method": "r²SCAN+rVV10", "program": "dft", "energy_above_hull_meV_per_atom": 157, "magnetic_order": "none"}, "notes_on_the_results": {"notes": ["Electrons, whose edge lies at a point near k = (−0.33, 0.11, 0.42): 16.5 mₑ at 18° from b, 24.6 at 13° from c and 76 at 20° from the normal to the bc plane, with a harmonic mean of 26.2. Their density-of-states mass, with all bands and valleys, is 13.2 mₑ. At the edge's own wavevector, the next band lies 0.25 eV higher. Among the states within 0.1 eV of the edge, that vertical distance falls to about 0.09 eV.", "HSE06 puts the conduction bottom at zone-boundary point k = (0.5, 0, −0.5), so the electrons' masses may differ from these.", "HSE06 puts the valence top at zone-boundary point k = (0.5, 0, −0.5), so the holes' masses may differ from these.", "The remaining notes are on the crystal's structure and ground state.", "Its volume ends 5% smaller than in the measured structure from which it began. The calculation leaves out thermal and zero-point expansion."], "on_the_method": {"known_error": "We have no test on crystals of molecules or on bands as narrow as its electrons' and holes', whose masses depend strongly on the functional, and whose real carriers often hop as small polarons."}}, "run_times": {"this_property": ["r²SCAN+rVV10 single point with band energies, 5 runs (76 atoms, 18 k-points): from 7 s (bands at 2 k-points) to 68 s (bands at 320 k-points) on 16 vCPUs, summing to 3.2 min.", "BoltzTraP2, band interpolation and Boltzmann transport (76 atoms, 6 bands, 310 irreducible k-points): 3 s on 4 vCPUs (Intel Xeon).", "Together these used 52 vCPU-minutes."]}}